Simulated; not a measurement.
{"formula": "KAc2PaSe6", "space_group": "R3", "property": "Bader charges", "method": {"name": "r²SCAN+rVV10, with Bader's analysis of the density", "program": "our DFT code", "known_error": "In our tests on over 100 crystals, our DFT code's and VASP's mean charges of an element differed by 0.01 e in the median, and by about 0.3 e at most, in perchlorates, where our DFT code's match a calculation with all the electrons."}, "notes": ["A Bader charge is not an oxidation state: in a salt it's usually smaller, and in an alloy it also counts how the atoms share the space.", "Our own script averages the atoms' charges, and gives any maximum of the density on a bond between two like atoms of a non-metal or metalloid to those atoms.", "The values leave out spin–orbit coupling.", "The remaining notes are on the crystal's structure and ground state.", "Few compounds of Pa have been made, so a missing competing phase is likelier than usual.", "The gap in r²SCAN+rVV10 is typically 20 to 30% too narrow, by our tests.", "With spin–orbit coupling a gap in r²SCAN+rVV10 is usually too narrow, so it needn't be nearer the real one than the gap without."], "structure": {"cell": {"a": 7.724, "c": 19.925}, "sites": [["K", "3a", 0, 0, 0], ["Ac", "3a", 0, 0, 0.21], ["Ac", "3a", 0, 0, 0.7264], ["Pa", "3a", 0, 0, 0.5209], ["Se", "9b", 0.0477, 0.343, 0.1136], ["Se", "9b", 0.0674, 0.6851, 0.277]], "relaxed_in": "r²SCAN+rVV10", "starting_structure": "a calculated one from the Alexandria database"}, "values": {"mean_charges_e": {"K": 0.8, "Ac": 2.05, "Pa": 2.2, "Se": -1.18}, "mean_basin_volumes_Å3": {"K": 21.1, "Ac": 27.4, "Pa": 20.2, "Se": 40.9}}, "ground_state": {"method": "r²SCAN+rVV10", "program": "our DFT code", "energy_above_hull_meV_per_atom": 96, "magnetic_order": "none"}, "run_times": {"this_property": ["Our DFT code, r²SCAN+rVV10 single point with Bader charges (10 atoms, 5×5×5 k-mesh): 91 s on 4 vCPUs (Intel Xeon)."]}}